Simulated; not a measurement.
{"formula": "SrZn2Sb2", "space_group": "P-3m1", "property": "point defect", "of": {"defect": "C on Sb's site"}, "method": {"name": "HSE06 supercell at one k-point, with the atoms held where r²SCAN+rVV10 left them after a search in PBEsol, and corrected for its size", "program": "VASP 6.6.1, with our DFT code for the band gap and the permittivities, and pydefect 0.10.1 for the correction", "known_error": "Only two deep acceptors' levels were checked, which were 0.06 and 0.13 eV deeper than measured; those tests had no host whose gap r²SCAN closes."}, "notes": ["Charges from +1 to −1 were calculated, in a supercell of 50 atoms whose images lie 10.9 Å apart. There, at one mean-value k-point, away from Γ, VASP relaxed eight defect structures with PBEsol, and then, with r²SCAN+rVV10, the best at each charge that the defect held. A relaxation stops, often at its first step in the second functional, once it is predicted to gain under 4 meV more in the first or 8 meV in the second, and that gain is counted. One that runs out of steps may have up to 50 meV left. The size correction (after Kumagai and Oba) uses a static permittivity of 18 to 21 by axis, from our DFT code's perturbation theory with r²SCAN. That functional gives this crystal next to no gap, so the permittivity is a rough one, from a coarse k-mesh that avoids the points of high symmetry.", "A shallow level's depth isn't the hybrid's own, since the model takes its mass and permittivity from the study in r²SCAN."], "caution": "Some of these results are doubtful; see the notes after them.", "structure": {"cell": {"a": 4.486, "c": 7.684}, "sites": [["Sr", "1a", 0, 0, 0], ["Zn", "2d", "1/3", "2/3", 0.3669], ["Sb", "2d", "1/3", "2/3", 0.729]], "relaxed_in": "r²SCAN+rVV10", "starting_structure": "a measured one from the Crystallography Open Database"}, "values": {"host_band_gap_eV": 0.38, "stable_charges": [0, -1], "transition_levels": [{"charges": "0/-1", "above_valence_band_eV": 0.01, "below_conduction_band_eV": 0.36, "kind": "shallow acceptor"}]}, "ground_state": {"method": "r²SCAN+rVV10", "program": "our DFT code", "energy_above_hull_meV_per_atom": 0, "magnetic_order": "none"}, "notes_on_the_results": {"notes": ["VASP then ran HSE06 on two of the defect's structures and on the perfect cell, with the atoms held. Those are the states that were stable in r²SCAN or might become so, and the hybrid hasn't tested any other charge. The valence-band top is the perfect cell's highest level, moved by r²SCAN's step from its k-point to the true top, and the gap of 0.4 eV is HSE06's by our DFT code. Spin–orbit coupling is left out, and may narrow that gap by up to a few tenths of an eV.", "As the Fermi level rises through the gap, the defect's charge goes from 0 to −1. (0/−1) is shallow: no deeper state of its hole was found, and a hydrogen-like model with a calculated band mass of 0.33 free-electron masses binds it by roughly 0.013 eV. No positive state was found to be stable in the gap.", "Counting from the valence-band top, the study from r²SCAN+rVV10's energies, in the same gap, has (0/−1) shallow, about 0.013 eV from the valence-band top by a hydrogen-like model.", "At a charge of −1, it has 4 Zn at 2.08 to 2.30 Å and 3 Sr at 3.06 to 3.23 Å, where Sb had 4 Zn at 2.69 to 2.78 Å and 3 Sr at 3.32 Å.", "In HSE06 some of the charge is in a band at a charge of 0, so that state is left out.", "These further numbers aren't settled. A state at a charge of 0 isn't counted, since some of the charge is in a band. If it is counted, then by HSE06's own states, at 0 and −1, (0/−1) lies 0.07 eV inside the valence band. The energy of so spread a hole depends on the cell. At its one k-point, the perfect crystal's highest filled level lies 0.30 eV below the valence-band top, and the hole gains up to 0.10 eV by exchange with itself.", "With so narrow a gap in r²SCAN the bands are far from parabolic, so the band mass is rough, and so is a shallow level's depth. Only the nearest neighbours are listed, so longer bonds may be left out.", "In r²SCAN+rVV10 the crystal's bands meet or nearly do, so its step to the valence-band top is rough.", "The remaining notes are on the crystal's structure and ground state.", "Learned potentials relaxed some other structures of this formula and put them higher, and DFT didn't calculate them, so one may still be lower.", "The ground state's bands, in r²SCAN+rVV10, touch or overlap only slightly, and that functional can close a real gap."]}, "run_times": {"this_property": ["Our DFT code, r²SCAN single point, 2 runs (5 atoms): 6 s (75 k-points) and 9 s (847 k-points) on 4 vCPUs (AMD EPYC).", "Our DFT code, r²SCAN single point with band energies, 2 runs (5 atoms, 375 k-points): 7 s (bands at 9 k-points) and 15 s (bands at 203 k-points) on 4 vCPUs (AMD EPYC).", "Our DFT code, r²SCAN single point with band energies (5 atoms, 375 k-points, bands at 679 k-points): 8 s on 16 vCPUs (AMD EPYC).", "Our DFT code, HSE06 single point with band energies, 4 runs (5 atoms, 144 k-points): from 32 s (bands at 1 k-point) to 52 s (bands at 4 k-points) on 16 vCPUs (AMD EPYC), summing to 3.0 min.", "Our DFT code, r²SCAN single point with band energies (5 atoms, 196 k-points, bands at 4 k-points): 6 s on 4 vCPUs (AMD EPYC).", "Our DFT code, r²SCAN DFPT permittivity and Born charges with their ground state (5 atoms, 75 k-points): 2.4 min on 4 vCPUs (AMD EPYC).", "Our DFT code, r²SCAN DFPT Γ-point phonons with their ground state (5 atoms, 75 k-points): 4.7 min on 4 vCPUs (AMD EPYC).", "pydefect, finite-size charge corrections, 8 runs: 2 to 3 s each on 4 vCPUs (AMD EPYC), summing to 19 s.", "Its runs, timed or not, include those on the perfect crystal, and the semilocal search for the defect's structures."]}}